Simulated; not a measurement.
{"material": "FeSb", "family": "compounds of solder joints and wire bonds", "design": {"compound": "FeSb", "pad": "Fe", "solder": "Sb"}, "method": "r²SCAN with PAW at 550 eV and 0.25 eV of Methfessel–Paxton smearing, on a k-mesh that stands for a block about 54 Å wide (80 Å for cells of up to eight atoms). The cell and atoms are relaxed within their starting symmetry, from a measured structure or a listed one that a learned potential may have relaxed. The elements and rivals were relaxed beforehand in the same way. Where a crystal has no moments and its bands overlap by under 0.4 eV, its gap is given too, in r²SCAN and HSE06, without spin–orbit coupling.", "check_against_measurements": {"summary": "For plain compounds the change of volume passed its check against diffraction, where differences between two missed by 1.6 percentage points (root mean square, 106 crystals), or 2.1 for those of Fe and Co (19). Differences in the heat missed calorimetry's by 11 kJ for each mole of atoms on 44 crystals, and by 9 on 8 of Fe and Co. Young's modulus was compared with measurements on 15, one of them calculated in another structure, while Fe₃Al, tried later, gave no value. The energy above rivals is unchecked.", "properties": {"change of volume": {"bar": "met", "least_change_taken_as_resolved": "2.2 percentage points"}, "heat of reaction": {"bar": "missed, with an error in a change of 11 kJ for each mole of atoms, against a bar of 8 and 27 for predicting no change", "least_change_taken_as_resolved": "11.1 kJ/mol of atoms"}, "Young's modulus": {"bar": "missed, with an error in a ratio of a factor of 1.33, against a bar of 1.22 and 1.58 for predicting no change", "least_change_taken_as_resolved": "34%"}}}, "no_result": "The electrons did not reach self-consistency.", "run_times": ["r²SCAN relaxation of the cell, 4 runs (4 atoms): 104 to 132 s each on 4 vCPUs (AMD EPYC).", "r²SCAN relaxation in a strained cell, 2 runs (4 atoms): 164 to 193 s each on 16 vCPUs (AMD EPYC).", "r²SCAN relaxation in a strained cell, 2 runs (4 atoms): 67 to 83 s each on 4 vCPUs (AMD EPYC).", "r²SCAN relaxation in a strained cell, with no result: 1,431 s on 16 vCPUs (AMD EPYC)."]}